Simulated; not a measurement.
{"title": "SiH₃* → SiH* + H₂(g), at two bonded surface atoms (Ge–SiH₃ and Ge–H) on otherwise H-covered Ge(110)", "sort": "elimination from an adsorbed fragment", "process": "epitaxy on Ge from the vapour, or its doping, pretreatment or contamination", "equation": "SiH₃* → SiH* + H₂(g)", "surface": "H-covered Ge(110): unreconstructed. Each dangling bond bears H, except at the reacting site. The site is two bonded surface atoms (Ge and Ge), of which the first bears SiH₃ and the second H. In the equation, * marks a group on the surface.", "series": [{"series": "elimination from an adsorbed fragment, as the reaction changes (crystal: Ge; face: (110); cover of the other sites: H; site: two bonded surface atoms)", "what_changes": "the reaction", "here": "SiH₃* → SiH* + H₂(g), at two bonded surface atoms (Ge–SiH₃ and Ge–H)"}, {"series": "elimination from an adsorbed fragment, as the crystal changes (reaction: SiH₃* → SiH* + H₂(g); face: (110); cover of the other sites: H; site: two bonded surface atoms)", "what_changes": "the crystal", "here": "Ge, at two bonded surface atoms (Ge–SiH₃ and Ge–H)"}, {"series": "elimination from an adsorbed fragment, as the face changes (reaction: SiH₃* → SiH* + H₂(g); crystal: Ge; cover of the other sites: H)", "what_changes": "the face", "here": "(110), at two bonded surface atoms (Ge–SiH₃ and Ge–H)"}], "method": {"slab": "The slab has 5 atomic layers, and was built at the bulk's r²SCAN+rVV10 lattice constants. Its lowest layer is held, as is the underside's ending of H. The top's reconstruction and cover were chosen, and weren't tested against others. For this record DFT relaxed all but the 24 held atoms of the slab's 87 (Ge₆₀SiH₂₆), in a periodic cell of 12.00 by 11.31 Å at 90° (1.36 nm²) that is 25 Å high.", "dft": "Plane-wave PAW DFT in our DFT code, with a cutoff of 510 eV (around which the plane waves fade out), a 2×2 mesh of k-points shifted from Γ by 0.5 and 0.5 of a step, Gaussian smearing of 0.02 eV and a dipole correction. Each gas is one molecule in a box, at the same cutoff. Structures were converged on r²SCAN+rVV10's own forces, to 0.03 eV/Å unless a doubt says otherwise, by our optimiser, in which a learned potential only chooses the next point. Each energy is then a single point with a search for lower electronic states, magnetic ones included. The values in HSE06-D3(BJ), rev-vdW-DF2, RPBE and ωB97M-V are such single points on r²SCAN+rVV10's structures, and not those methods' own minima or saddles. RPBE has no dispersion term, so can put a state that dispersion binds, as it does a large adsorbed molecule, far too high.", "search": "Paths were searched with the potential PET-MAD (PET-MAD-S 1.6, learned from r²SCAN without spin), with D3(BJ) added. From 3 choices of reacting atoms it relaxed 112 poses with the bonds half made, tried to climb from 16 of them to saddles, and drove the bonds from 10 other starts, and found 20 paths, repeats included. 3 of the lowest paths were then tried in DFT. The record gives one that runs downhill from the gas if there is one, and otherwise the lowest, preferring those without side reactions. Each saddle has a negative curvature in DFT, and was followed down on both sides. A lower path, or another reaction altogether, may exist.", "clusters": "A value “on a cluster” is the slab's in ωB97M-V, plus the named method's less ωB97M-V's on H10Ge2Si, which is cut from each structure around the reacting atoms, with H on its 6 cut bonds. A gas is its own cluster. Those runs are our DFT code's, all-electron and scalar-relativistic, with the functionals in x2c-TZVPPall with added diffuse functions, and with no counterpoise correction. CCSD(T) is on restricted Hartree–Fock orbitals, with a frozen core and frozen natural orbitals, in x2c-TZVPPall, and MP2 adds the step to x2c-QZVPPall with diffuse functions, without extrapolating. Whatever the cluster leaves out, such as most of a molecule's binding by dispersion, stays the hybrid's. As a test of the cut, the change from r²SCAN+rVV10 to ωB97M-V in the reaction energy differs by 0.14 eV between cluster and slab, or 7% of that value.", "zero_point_terms": "They are harmonic, from the vibrations of 6 atoms at and around the reacting bonds, with all the others held. Each is for r²SCAN+rVV10's own states, and needn't suit a method whose value is between others.", "warnings": "The optimiser's points go through the program's interface for dynamics, which can warn of a trajectory's energy whenever the search jumps to an unrelated structure. A real change of electronic state at a given structure shows against its single point, and is then listed as a doubt."}, "known_errors": ["This sort of step hasn't been checked against measurements. Where 17 of our saddles' energies from the gas were set against experiments, mostly for small molecules on silicon and metals, r²SCAN+rVV10 was off by 0.38 eV on average (70% of their mean size), and too low in 16. On the same structures the error was 0.30 eV (55%) in rev-vdW-DF2, 0.28 eV (51%) in RPBE.", "In 94 random steps of this kind, a second search with two to four times the tries found a path more than 0.1 eV lower, or one with no barrier, in 6, where barriers averaged 1.0 eV. Six slower ones hadn't ended, and neither search can find a mechanism that wasn't among its routes.", "On our structures, mostly of non-metals, VASP's single points repeated 133 of r²SCAN+rVV10's barriers to 0.008 eV on average (1% of their mean size), and 159 reaction energies to 0.012 eV (1%). A finer k-mesh moved such values by under 0.01 eV on average (under 1%), and by 0.17 eV at most.", "Energies are electronic ones, extrapolated to no smearing, with no zero-point, thermal or entropy terms and no spin–orbit coupling. They hold for this slab and coverage, and the slab's size wasn't varied for this case."], "doubts": ["Some of these results are doubtful; see the notes after them."], "reacting_bonds": {"site_and_mechanism": "the group's H leaves with one of its own H atoms", "bonds_to_form": ["H85–H86"], "bonds_to_break": ["Si84–H85", "Si84–H86"]}, "outcome": "One saddle was found on the path.", "values": [{"quantity": "barrier, for a part of the step", "definition": "The energy of the saddle less that of the surface before the step.", "eV": {"r²SCAN+rVV10": 2.15, "CCSD(T) on a cluster": 2.34, "HSE06-D3(BJ)": 2.18, "rev-vdW-DF2": 2.03, "RPBE": 2.09, "ωB97M-V": 2.28}, "agreement": "The slab's 4 methods with dispersion span 0.25 eV, or 12% of r²SCAN+rVV10's value.", "zero_point_term_to_add_eV": {"r²SCAN+rVV10": -0.11}}, {"quantity": "reverse barrier, for a part of the step", "definition": "The energy of the saddle less that of the path's end.", "eV": {"r²SCAN+rVV10": 0.25, "CCSD(T) on a cluster": 0.18, "HSE06-D3(BJ)": 0.29, "rev-vdW-DF2": 0.48, "RPBE": 0.5, "ωB97M-V": 0.16}, "agreement": "The slab's 4 methods with dispersion span 0.32 eV, or 128% of r²SCAN+rVV10's value.", "zero_point_term_to_add_eV": {"r²SCAN+rVV10": 0.04}}, {"quantity": "reaction energy", "definition": "The energy of the products apart less that of the surface before the step. It's negative where the step releases energy. The surface after was relaxed from this path's end, and may not be in its lowest form.", "eV": {"r²SCAN+rVV10": 1.96, "CCSD(T) on a cluster": 2.25, "HSE06-D3(BJ)": 1.98, "rev-vdW-DF2": 1.6, "RPBE": 1.54, "ωB97M-V": 2.23}, "agreement": "The slab's 4 methods with dispersion agree on the sign, and span 0.63 eV, or 32% of r²SCAN+rVV10's value. RPBE, without dispersion, has the same sign as r²SCAN+rVV10.", "zero_point_term_to_add_eV": {"r²SCAN+rVV10": -0.21}}, {"quantity": "reaction energy before anything leaves", "definition": "The energy of the path's end less that of the surface before the step.", "eV": {"r²SCAN+rVV10": 1.9, "CCSD(T) on a cluster": 2.16, "HSE06-D3(BJ)": 1.89, "rev-vdW-DF2": 1.55, "RPBE": 1.58, "ωB97M-V": 2.13}, "agreement": "The slab's 4 methods with dispersion agree on the sign, and span 0.58 eV, or 31% of r²SCAN+rVV10's value. RPBE, without dispersion, has the same sign as r²SCAN+rVV10.", "zero_point_term_to_add_eV": {"r²SCAN+rVV10": -0.15}}, {"quantity": "desorption energy of what leaves", "definition": "The energy of the products apart less that of the path's end. It includes the surface's relaxation afterwards, and no barrier to it was searched for.", "eV": {"r²SCAN+rVV10": 0.06, "CCSD(T) on a cluster": 0.08, "HSE06-D3(BJ)": 0.09, "rev-vdW-DF2": 0.05, "RPBE": -0.04, "ωB97M-V": 0.1}, "agreement": "The slab's 4 methods with dispersion agree on the sign, and span 0.05 eV. RPBE, without dispersion, has the opposite sign to r²SCAN+rVV10.", "zero_point_term_to_add_eV": {"r²SCAN+rVV10": -0.05}}], "notes": ["Where two minima follow each other on the path, the saddle between them wasn't located. They can differ in conformation or in bonding.", "No rate is given, since the barrier or the vibrations that were calculated don't support one."], "states": {"about": "All of these are r²SCAN+rVV10's, unless a key names another method. An atom's number is its place in the cell, and a bonded neighbour is any atom within about 1.3 times the sum of the covalent radii, which at a saddle can be a mere contact. Energies count from the surface before the step, with any arriving gas far away. An imaginary wavenumber is from DFT's curvature along a direction that the optimiser's model gave, so its size is a lower limit. Stiff vibrations are the harmonic ones above 1300 cm⁻¹, of the atoms around the reacting bonds alone. Bader's charges are left out where their basins were doubtful, and on a slab with covalent bonds between like atoms, where their signs can mislead. Löwdin's are on another scale, and are too positive by the electrons that their orbitals miss, as their mean shows. A slab's gap and edges are those of the whole thin slab at its k-points, surface states and underside included, so they aren't the material's own. Those points omit Γ, so they can overstate even the slab's gap, and serve only to compare states. Where a molecule has no bound empty level, its LUMO is a state of its box. The dipole is the whole cell's, and is positive where its positive end is on top.", "in_order": [{"state": "the surface before the step", "is": "a minimum", "energy_eV": 0.0, "lengths_Å": {"H85–H86": 2.41, "Si84–H85": 1.48, "Si84–H86": 1.49}, "stiff_vibrations_per_cm": [2038, 2197, 2206, 2237], "bonded_neighbours_Å": {"Si84": "H85 1.48, H87 1.49, H86 1.49, Ge8 2.39", "H85": "Si84 1.48", "H86": "Si84 1.49"}, "loewdin_charges_e": {"Si84": 0.43, "H85": -0.08, "H86": -0.07, "mean of all atoms": 0.03}, "gap_eV": {"r²SCAN+rVV10": 2.11, "HSE06-D3(BJ)": 2.46}, "band_edges_from_the_vacuum_eV": {"r²SCAN+rVV10": {"highest_filled": -4.96, "lowest_empty": -2.86}, "HSE06-D3(BJ)": {"highest_filled": -5.13, "lowest_empty": -2.67}}, "dipole_e_Å": 0.0}, {"state": "the path's start", "is": "a minimum", "energy_eV": 0.0, "lengths_Å": {"H85–H86": 2.41, "Si84–H85": 1.49, "Si84–H86": 1.49}}, {"state": "the saddle", "is": "a saddle", "energy_eV": 2.15, "lengths_Å": {"H85–H86": 1.12, "Si84–H85": 1.63, "Si84–H86": 1.55}, "angles_deg": {"Si84–H85–H86": 65, "Si84–H86–H85": 74}, "imaginary_wavenumber_per_cm": 940, "stiff_vibrations_per_cm": [1732, 2014, 2045, 2159], "bonded_neighbours_Å": {"Si84": "H87 1.50, H86 1.55, H85 1.63, Ge8 2.40", "H85": "Si84 1.63", "H86": "Si84 1.55"}, "loewdin_charges_e": {"Si84": 0.1, "H85": 0.1, "H86": 0.07, "mean of all atoms": 0.03}, "gap_eV": {"r²SCAN+rVV10": 2.08, "HSE06-D3(BJ)": 2.44}, "dipole_e_Å": -0.03}, {"state": "intermediate 1", "is": "a minimum", "energy_eV": 2.06, "lengths_Å": {"H85–H86": 0.85, "Si84–H85": 1.78, "Si84–H86": 1.69}}, {"state": "the path's end", "is": "a minimum", "energy_eV": 1.9, "lengths_Å": {"H85–H86": 0.75, "Si84–H85": 3.07, "Si84–H86": 2.98}, "stiff_vibrations_per_cm": [2091, 4365], "bonded_neighbours_Å": {"Si84": "H87 1.51, H81 1.72, Ge8 2.49", "H85": "H86 0.75", "H86": "H85 0.75"}, "loewdin_charges_e": {"Si84": 0.12, "H85": 0.03, "H86": 0.04, "mean of all atoms": 0.03}, "gap_eV": {"r²SCAN+rVV10": 1.46, "HSE06-D3(BJ)": 1.85}, "dipole_e_Å": -0.07, "other_bonds_since_the_reactants": "H81–Si84 formed"}, {"state": "the surface after the step", "is": "a minimum", "stiff_vibrations_per_cm": [2078], "bonded_neighbours_Å": {"Si84": "H87 1.51, H81 1.71, Ge8 2.48"}, "loewdin_charges_e": {"Si84": 0.12, "mean of all atoms": 0.03}, "gap_eV": {"r²SCAN+rVV10": 1.4, "HSE06-D3(BJ)": 1.79}, "band_edges_from_the_vacuum_eV": {"r²SCAN+rVV10": {"highest_filled": -5.1, "lowest_empty": -3.7}, "HSE06-D3(BJ)": {"highest_filled": -5.26, "lowest_empty": -3.47}}, "dipole_e_Å": -0.1, "other_bonds_since_the_reactants": "H81–Si84 formed"}, {"state": "the leaving gas", "is": "a molecule of H₂", "lengths_Å": {"H85–H86": 0.74}, "stiff_vibrations_per_cm": [4431], "bonded_neighbours_Å": {"H85": "H86 0.74", "H86": "H85 0.74"}, "loewdin_charges_e": {"H85": 0.04, "H86": 0.04, "mean of all atoms": 0.04}, "homo_lumo_gap_eV": {"r²SCAN+rVV10": 10.91, "HSE06-D3(BJ)": 11.49}}]}, "structures": {"about": "Positions in Å of the reacting groups and the atoms that hold them, with the vacuum along +z. The slab is periodic in its plane, so two bonded atoms may be printed a cell apart. The minima and saddles are r²SCAN+rVV10's.", "the path's start": "Ge8 3.99 5.65 15.24; H81 6.08 9.05 16.44; Si84 3.83 6.61 17.42; H85 2.40 6.83 17.75; H86 4.38 5.58 18.35; H87 4.58 7.87 17.61", "the saddle": "Ge8 3.99 5.62 15.25; H81 6.07 9.05 16.45; Si84 3.95 6.56 17.47; H85 2.55 7.06 16.79; H86 2.44 6.58 17.79; H87 4.24 8.02 17.45", "the path's end": "Ge8 4.13 5.88 15.32; H81 5.90 8.58 16.33; Si84 4.92 7.40 17.12; H85 2.43 6.12 18.37; H86 2.98 5.93 18.85; H87 3.70 8.30 17.16"}, "notes_on_the_results": {"doubts": ["Si84–H85 and Si84–H86 parted between intermediate 1 and the path's end, where no saddle was located, so the saddles given are those of other parts of the step."]}, "run_times": ["relaxations with the learned potential PET-MAD and D3(BJ) (87 atoms): 24 s on 8 vCPUs (AMD EPYC).", "search for the step's paths with the learned potential PET-MAD and D3(BJ) (87 atoms): 2,242 s on 16 vCPUs (AMD EPYC).", "r²SCAN+rVV10 relaxation in our DFT code, with the learned potential PET-MAD choosing the steps, 2 runs (85 to 87 atoms): 63 to 67 s each on 16 vCPUs (AMD EPYC).", "r²SCAN+rVV10 single point in our DFT code, with a search for lower electronic states, 7 runs (85 to 87 atoms): 110 to 383 s each on 16 vCPUs (AMD EPYC, Intel Xeon).", "r²SCAN+rVV10 search for saddles and their ends in our DFT code, with the learned potential PET-MAD choosing the steps (87 atoms): 2,330 s on 16 vCPUs (AMD EPYC).", "r²SCAN+rVV10 relaxation of a molecule in our DFT code, with the learned potential PET-MAD choosing the steps (2 atoms): 27 s on 8 vCPUs (AMD EPYC).", "r²SCAN+rVV10 single point of a molecule in our DFT code, with a search for lower electronic states (2 atoms): 23 s on 8 vCPUs (AMD EPYC).", "rev-vdW-DF2 single point of a molecule in our DFT code, with a search for lower electronic states (2 atoms): 18 s on 8 vCPUs (AMD EPYC).", "RPBE single point of a molecule in our DFT code, with a search for lower electronic states (2 atoms): 11 s on 8 vCPUs (AMD EPYC).", "HSE06-D3(BJ) single point of a molecule in our DFT code, with a search for lower electronic states (2 atoms): 15 s on 8 vCPUs (AMD EPYC).", "ωB97M-V single point of a molecule in our DFT code, with a search for lower electronic states (2 atoms): 42 s on 8 vCPUs (AMD EPYC).", "rev-vdW-DF2 single point in our DFT code, with a search for lower electronic states (87 atoms): 109 s on 16 vCPUs (AMD EPYC).", "RPBE single point in our DFT code, with a search for lower electronic states (87 atoms): 96 s on 16 vCPUs (AMD EPYC).", "HSE06-D3(BJ) single point in our DFT code, with a search for lower electronic states (87 atoms): 22 s on one H200.", "ωB97M-V single point in our DFT code, with a search for lower electronic states (87 atoms): 54 s on one H200.", "rev-vdW-DF2 single points on 3 structures in our DFT code, with a search for lower electronic states (87 atoms): 309 s on 16 vCPUs (AMD EPYC).", "RPBE single points on 3 structures in our DFT code, with a search for lower electronic states (87 atoms): 283 s on 16 vCPUs (AMD EPYC).", "HSE06-D3(BJ) single points on 3 structures in our DFT code, with a search for lower electronic states (87 atoms): 61 s on one H200.", "ωB97M-V single points on 3 structures in our DFT code, with a search for lower electronic states (87 atoms): 177 s on one H200.", "r²SCAN+rVV10 force constants by finite differences in our DFT code, 4 runs (85 to 87 atoms): 438 to 1,067 s each on 16 vCPUs (AMD EPYC, Intel Xeon).", "r²SCAN+rVV10 force constants by finite differences in our DFT code (2 atoms): 36 s on 8 vCPUs (AMD EPYC).", "single points of a molecule or a capped cluster in HSE06-D3(BJ), ωB97M-V, r²SCAN+rVV10, in a triple-zeta basis, in our DFT code, 5 runs (2 to 13 atoms): 5 to 13 s each on 8 vCPUs (AMD EPYC).", "CCSD(T) of a molecule or a capped cluster in a triple-zeta basis, with MP2 in a quadruple-zeta one, in our DFT code, 5 runs (2 to 13 atoms): 5 to 71 s each on 8 vCPUs (AMD EPYC)."]}